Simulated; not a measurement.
{"material": "A free film of monoclinic (P2₁/c) Hf0.5Zr0.5O2 with (110) faces, 7 layers of cations thick, at its crystal's own lattice, bare", "series": ["A free film of monoclinic (P2₁/c) Hf0.5Zr0.5O2 with (110) faces, at its crystal's own lattice, bare. What changes is the thickness.", "A free film of a compound in the phase monoclinic (P2₁/c) with (110) faces, 7 layers of cations thick, at its crystal's own lattice, bare. What changes is the compound.", "A free film of Hf0.5Zr0.5O2 with faces that come from the fluorite cube's {110}, 7 layers of cations thick, at its crystal's own lattice, bare. What changes is the phase and its face."], "method": "Plane-wave PAW DFT in VASP 6.6.1, with static nuclei and a 600 eV cutoff, on a neutral periodic film of Zr7Hf7O28 with 14 Å of vacuum and a dipole correction. It was cut from the crystal's r²SCAN+rVV10 structure (indexed on a cell of 5.109, 5.208 and 5.269 Å at 90.0°, 99.2° and 90.0°), with a face of 5.269 × 7.295 Å at 96.4°. Hf and Zr fill alternate planes, which cross the film. Energies are on a 2×1 k-mesh that is shifted off Γ. Levels are on a 2×2 one with Γ, which can miss a band's edge, and so are HSE06's energies, as differences from r²SCAN+rVV10's. One-shot HSE06 is HSE06's energy and levels on r²SCAN+rVV10's orbitals, without self-consistency. There is no vibrational energy, substrate or electrode. The learned potential PET-MAD, with an electrostatic term of ours, relaxed 948 arrangements of a face on 2 cuts between the layers of cations, with the inside held, and then 20 whole films. With its steps, r²SCAN+rVV10 relaxed 3 structures, and this is the lowest that keeps the phase. The others ended +0.10 and +0.15 eV from it. No larger cell was searched, and no other phase unless the film fell into it. Every atom was free, with no symmetry. The other functionals' values are single points on that structure and on its crystal's. By our own marks, a film keeps its phase if at most a twentieth of its middle layers' bonds break, as few are new, and as vectors they lie within 0.42 Å of the crystal's on average. A bond that moves by over 1.2 Å counts as broken.", "known_errors": ["r²SCAN+rVV10's bare surface energies, as means over Wulff shapes, against 17 measured on oxides, nearly all by calorimetry on powders: 28% off on average (our mark is 25%), and 7 are too large in size; the changes between them are 79% off (mark 50%), and 37 of 49 go the right way. This missed our marks. The measurements disagree too: monoclinic ZrO2 has 3.45 J/m² by its heat of solution (Radha et al., 2009), and 1.93 by that of adsorbing water (Drazin and Castro, 2015).", "r²SCAN+rVV10's shifts of the outer atoms, against 18 from diffraction on TiO2, Al2O3, MgO and ZnO: 64% off on average (our mark is 40%), and 12 are too large in size; 16 of 18 have the right sign. This missed our marks.", "The crystals' ionisation energies in HSE06, one-shot or self-consistent, against 9 from photoemission on oxides and GaN: 7% off on average (our mark is 10%), and 3 are too large in size; the changes between them are 71% off (mark 50%), and 24 of 27 go the right way. This missed our marks.", "A search with twice the effort, from another seed, found a lower form, by over 0.02 J/m², in 0 of 40 bare films that keep their phase. The largest gain was 0.00 J/m², or 0% of their mean surface energy.", "The records give the forms so found, but a film with no such start may have missed as much.", "In PBEsol, Quantum ESPRESSO's energies for each area differ from VASP's by 1.1% on average, in 82 of our bare films.", "On average over the 306 of our bare Hf0.5Zr0.5O2 films that had both, one-shot HSE06 differs from self-consistent HSE06 by 0.2% in the energy for each area, +0.05 eV (+0.6%) in the ionisation energy and +0.13 eV (+2.4%) in the gap."], "thickness_at_the_crystal's_density_nm": 1.27, "r²SCAN+rVV10_phase": "Of the 67 bonds that its middle has as cut, it has broken 0, and it has made 0 new. As vectors they lie 0.10 Å from the crystal's. The coordination there is 6.7. So it keeps its phase.", "energies": {"about": "The film's energy over that of its crystal, for the area of its two faces, so it's their mean.", "surface_energy_J_per_m2": {"r²SCAN+rVV10": 1.972, "r²SCAN": 1.739, "PBEsol": 1.637, "LDA": 1.867, "one-shot HSE06": 1.621, "HSE06": 1.617, "spread_as_percent_of_the_main_value": 18}, "the_compound's_usual_phase": "monoclinic (P2₁/c)", "the_film's_energy_over_that_phase's_crystal_meV_per_cation": {"r²SCAN+rVV10": 671.9, "r²SCAN": 592.5, "PBEsol": 557.7, "LDA": 636.2, "one-shot HSE06": 552.1, "HSE06": 550.9}, "its_own_crystal's_part_of_that_meV_per_cation": {"r²SCAN+rVV10": 0.4, "r²SCAN": 0.3, "PBEsol": 0.1, "LDA": 0.3, "one-shot HSE06": 0.1, "HSE06": 0.1}}, "r²SCAN+rVV10_stress": {"about": "The film's stress beyond its crystal's, as the mean of its two faces. It's positive where a face would shrink, and x is along the cell's first axis.", "surface_stress_N_per_m": {"xx": -0.59, "yy": 4.26, "xy": 0.12}}, "levels_eV": {"the_top's_vacuum_over_the_bottom's": {"r²SCAN+rVV10": -0.14, "r²SCAN": -0.14, "PBEsol": -0.14, "LDA": -0.12, "HSE06": -0.13}, "about_the_edges": "Against the vacuum beside each face. The film's own edges are its last filled and first empty levels, wherever in the film they lie. The crystal's edges are those of the bulk, placed by the mean potential at the middle layers' cations, so they leave out surface states and confinement.", "the_film's_own_edges": {"r²SCAN+rVV10": {"top": {"ionisation_energy": 5.62, "electron_affinity": 1.79}, "bottom": {"ionisation_energy": 5.76, "electron_affinity": 1.93}, "gap": 3.82}, "one-shot HSE06": {"top": {"ionisation_energy": 6.38, "electron_affinity": 1.44}, "bottom": {"ionisation_energy": 6.52, "electron_affinity": 1.58}, "gap": 4.94}, "HSE06": {"top": {"ionisation_energy": 6.32, "electron_affinity": 1.52}, "bottom": {"ionisation_energy": 6.45, "electron_affinity": 1.65}, "gap": 4.8}}, "the_crystal's_edges": {"r²SCAN+rVV10": {"top": {"ionisation_energy": 6.14, "electron_affinity": 1.82}, "bottom": {"ionisation_energy": 6.28, "electron_affinity": 1.96}, "gap": 4.32}, "one-shot HSE06": {"top": {"ionisation_energy": 6.87, "electron_affinity": 1.37}, "bottom": {"ionisation_energy": 7.02, "electron_affinity": 1.51}, "gap": 5.5}, "HSE06": {"top": {"ionisation_energy": 6.81, "electron_affinity": 1.4}, "bottom": {"ionisation_energy": 6.94, "electron_affinity": 1.53}, "gap": 5.41}}}, "r²SCAN+rVV10_structure": {"about": "Coordinations are Hoppe's effective ones, with their weighted bond lengths. An anion's charge is Bader's, with its hydrogens'. A face's anions are those down to 1.2 Å under its outer layer of cations.", "space_group_within_0.05_A": "P1", "its_cut_leaves_two_like_faces": false, "the_crystal": {"coordination": 6.7, "bond_A": 2.134, "bader_charge_e": 2.66, "anions": ["4 O on 3 cations at 2.09 Å, -1.31 e", "4 O on 4 cations at 2.20 Å, -1.36 e"]}, "layers_of_cations_from_the_top": {"coordination": [5.3, 6.5, 6.7, 6.7, 6.7, 6.6, 4.4], "bond_A": [2.072, 2.13, 2.127, 2.133, 2.133, 2.146, 2.039], "bader_charge_e": [2.58, 2.64, 2.66, 2.66, 2.66, 2.65, 2.57]}, "spacings_between_them_A": [1.282, 2.24, 1.484, 2.078, 1.657, 1.841], "their_changes_from_the_crystal's_percent": [-15.2, 6.1, -1.8, -1.5, 9.5, -12.8], "each_face's_anions_and_any_foreign_ones_inside": {"top": ["1 O on 2 cations at 1.99 Å, -1.24 e", "4 O on 3 cations at 2.11 Å, -1.31 e"], "bottom": ["2 O on 2 cations at 2.01 Å, -1.25 e", "2 O on 3 cations at 2.17 Å, -1.34 e"]}, "cell_A": [[5.269, 0.0, 0.0], [-0.817, 7.249, 0.0], [0.0, 0.0, 25.8]], "fractional_positions": {"O": "0.3712 0.5144 0.7287; 0.8958 0.5309 0.7260; 0.5024 0.9206 0.7231; 0.0249 0.0153 0.7149; 0.7595 0.2552 0.6710; 0.2735 0.3211 0.6497; 0.9002 0.7413 0.6468; 0.3919 0.7282 0.6425; 0.4748 0.0317 0.5910; 0.9786 0.0470 0.5874; 0.6170 0.4408 0.5854; 0.1325 0.5277 0.5599; 0.8258 0.7642 0.5348; 0.3391 0.8600 0.5095; 0.9839 0.2448 0.5049; 0.4839 0.2491 0.5033; 0.5511 0.5482 0.4503; 0.0550 0.5639 0.4469; 0.7087 0.9468 0.4439; 0.2265 0.0498 0.4149; 0.8906 0.2758 0.3967; 0.3934 0.3922 0.3696; 0.5723 0.7694 0.3635; 0.0658 0.7587 0.3624; 0.7717 0.4427 0.3070; 0.6094 0.0591 0.3057; 0.1350 0.0673 0.3034; 0.3309 0.5878 0.2713", "Hf": "0.0824 0.2999 0.7136; 0.6181 0.5058 0.6655; 0.1653 0.8037 0.5791; 0.7057 0.0151 0.5205; 0.2408 0.3150 0.4410; 0.7840 0.5315 0.3806; 0.3346 0.8324 0.3061", "Zr": "0.1774 0.7572 0.7097; 0.6949 0.9744 0.6584; 0.2586 0.2736 0.5712; 0.7851 0.4909 0.5147; 0.3403 0.7972 0.4331; 0.8694 0.0178 0.3650; 0.4211 0.3315 0.2969"}}, "run_times": ["a crystal's r²SCAN+rVV10 relaxation in VASP, with steps from PET-MAD, 2 runs (12 atoms): 255 to 263 s each on 16 vCPUs (AMD EPYC).", "a search of the faces with the learned potential PET-MAD, 2 runs (42 atoms): 511 to 919 s each on 16 vCPUs (AMD EPYC).", "a film's r²SCAN+rVV10 relaxation in VASP, with steps from PET-MAD, 3 runs (42 atoms): 356 to 430 s each on 16 vCPUs (AMD EPYC, Intel Xeon).", "a film's single points in VASP, in r²SCAN+rVV10, r²SCAN, PBEsol and the LDA, with Bader's charges by critic2 (42 atoms): 579 s on 16 vCPUs (AMD EPYC).", "a film's one-shot HSE06 single point in VASP, after one in r²SCAN+rVV10 (42 atoms): 798 s on 16 vCPUs (AMD EPYC).", "a film's HSE06 single point in VASP, after one in r²SCAN+rVV10 (42 atoms): 3,664 s on 32 vCPUs (AMD EPYC).", "a crystal's single points in VASP, in r²SCAN+rVV10, r²SCAN, PBEsol and the LDA, with Bader's charges by critic2 (12 atoms): 167 s on 8 vCPUs (AMD EPYC).", "a crystal's one-shot HSE06 single point in VASP, after one in r²SCAN+rVV10, 3 runs (12 atoms): 180 to 282 s each on 8 vCPUs (AMD EPYC).", "a crystal's HSE06 single point in VASP, after one in r²SCAN+rVV10, 3 runs (12 atoms): 856 to 929 s each on 32 vCPUs (AMD EPYC).", "a crystal's single points in VASP, in r²SCAN+rVV10, r²SCAN, PBEsol and the LDA, with Bader's charges by critic2, 2 runs (12 atoms): 261 to 322 s each on 16 vCPUs (AMD EPYC)."]}